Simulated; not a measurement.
{"formula": "YP5", "space_group": "P2_1/m", "property": "band gap under pressure", "method": {"name": "r²SCAN, from cells of slightly less and more volume with the shape and atoms relaxed, at 0 K", "program": "dft", "known_error": "In our tests of r²SCAN on nine mostly stiff crystals without moments, the gap's dE/d ln V was on average 1.0 eV from the measured one and its dE/dP 7 meV per GPa, though a soft crystal's error per GPa can be many times that."}, "caution": "Some of these results are doubtful; see the notes after them.", "structure": {"cell": {"a": 4.97, "b": 9.419, "c": 5.367, "beta": 102.24}, "sites": [["Y", "2e", 0.0031, 0.25, 0.3476], ["P", "2e", 0.2811, 0.25, 0.8938], ["P", "4f", 0.288, 0.5287, 0.4035], ["P", "4f", 0.3846, 0.5919, 0.0456]], "relaxed_in": "r²SCAN", "starting_structure": "a calculated one from the Materials Project"}, "values": {"gap_slope_with_pressure_meV_per_GPa": -19.3, "gap_slope_with_log_volume_eV": 1.3, "least_direct_gap_slope_with_log_volume_eV": 0.8, "hydrostatic_bulk_modulus_GPa": 67.5}, "ground_state": {"method": "r²SCAN", "program": "dft", "energy_above_hull_meV_per_atom": 0, "band_gap_eV": 0.33, "magnetic_order": "none"}, "notes_on_the_results": {"notes": ["With 1% less and more volume (steps of 0.01 in ln V), and the shape and atoms relaxed, the pressure changes by +0.69 and −0.66 GPa, which is a bulk modulus of 67.5 GPa. Each 1% of volume changes a by 0.46%, b by 0.22% and c by 0.28%, and the angles too.", "The r²SCAN gap changes by −14 meV when squeezed and by +12 meV when stretched, so dE/d ln V is 1.30 eV and dE/dP is −19.3 meV per GPa.", "The least direct gap changes by −8 meV when squeezed and by +8 meV when stretched, so its dE/d ln V is 0.80 eV and its dE/dP is −11.9 meV per GPa.", "A slope of under 1 eV in the volume is within the method's error, so even its sign is unsure.", "The remaining notes are on the crystal's structure and ground state.", "In r²SCAN, a gap as narrow as this crystal's is often half the real one, or less."]}, "run_times": {"this_property": ["r²SCAN relaxation in a fixed cell, 7 runs (12 atoms, 168 k-points): from 11 s (3 steps) to 44 s (6 steps) on 16 vCPUs, summing to 2.6 min.", "r²SCAN single point with band energies, 3 runs (12 atoms, 108 k-points, bands at 82 k-points): 6 to 7 s each on 16 vCPUs, summing to 20 s.", "Together these used 47 vCPU-minutes."]}}